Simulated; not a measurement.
{"formula": "Cs3LiNp3S8", "space_group": "R-3m", "property": "magnetic ordering temperature, exchange couplings and magnons", "method": {"name": "r²SCAN linear response, with a classical Monte Carlo", "program": "The DFT code and UppASD 6.0.2", "known_error": "Our tests had too few crystals with such spins to give its error."}, "notes": ["These values belong to the calculated collinear order, which may well not be the real one, and another order would have others.", "The spins are turned slightly, with all the electrons free to relax, and the energy is mapped on E = −Σ J e·e over pairs of unit vectors, so a positive J favours parallel spins.", "The response is on a k-mesh of 24 points, with 312 empty bands and a smearing of 0.05 eV.", "The Curie–Weiss temperature is much rougher than an ordering temperature, and can have the wrong sign where couplings compete.", "With the same couplings, quantum spins S would have mean-field and Curie–Weiss temperatures (S + 1)/S times as large as these classical ones.", "The remaining notes are on the crystal's structure and ground state.", "A partly filled 5f shell has several states in r²SCAN, and a calculation can end in one that is up to 0.1 eV per atom above the lowest, with another gap and another ranking of the magnetic orders.", "The ground state's moments on neptunium are the spins alone, without the orbital moments that spin–orbit coupling brings. The real moments on neptunium, and their order, may be quite different, or they may vanish.", "r²SCAN puts the filled 5f levels of neptunium too high and the empty ones too low, so the real gap may be much wider than r²SCAN's.", "r²SCAN+rVV10 can choose the wrong magnetic order, or give one to a crystal that really has none."], "caution": "Some of these results are doubtful; see the notes after them.", "structure": {"cell": {"a": 8.057, "c": 24.097}, "sites": [["Cs", "9d", 0.5, 0, 0.5], ["Li", "3a", 0, 0, 0], ["Np", "9e", 0.5, 0, 0], ["S", "6c", 0, 0, 0.2715], ["S", "18h", 0.1603, 0.8397, 0.6082]], "relaxed_in": "r²SCAN+rVV10", "starting_structure": "a calculated one from the Alexandria database"}, "values": {"neel_temperature_K": null}, "ground_state": {"method": "r²SCAN+rVV10", "program": "dft", "energy_above_hull_meV_per_atom": 37, "magnetic_order": "antiferromagnetic"}, "notes_on_the_results": {"notes": ["Because of the f moments of Np, none of the figures below is given as a value.", "In this calculation it is an insulator. Its spins are Np 2.96 μB, with what they induce around them. Spin–orbit coupling is left out, and the functional describes the f moments of Np badly, so what follows may be far from the truth.", "The chief couplings in meV, each with the first atom's number of such neighbours and how their spins lie: Np–Np +9.8 (2.67 at 4.03 Å, half opposed), +5.8 (1.33 at 4.03 Å, opposed), +0.15 (2.67 at 6.98 Å, half opposed), +0.01 (1.33 at 6.98 Å, parallel), −0.19 to +0.25 (6 at 8.06 Å, 67% opposed).", "All of one atom's couplings add up to: Np −7.85 meV. In such a sum each counts as positive where it favours this order. The model fades them out between 7 and 14 Å, and each sum is of the faded ones, though the chief couplings are given whole. Pairs that the crystal's symmetry relates have different couplings in this order, which no Heisenberg model on a rigid lattice would give. The couplings are therefore averaged, and then add up to: Np −11.1 meV. In the model, parallel spins lie 23 meV per spin below this order, with the structure held.", "Cooled in UppASD, the model ends in another collinear order, 23 meV per spin below this order. In that state the Np–Np pairs at 4.03 Å that are opposed in this order have a mean cosine of +1.00, and the Np–Np pairs at 8.06 Å that are opposed in this order have a mean cosine of +1.00. That is for the averaged couplings. With those that were calculated, a small turn lowers this order's energy markedly, so a canted state or another order may lie lower.", "In a classical Monte Carlo (UppASD) the cooled state orders at 49 K, against 132 K in mean field. That state isn't the collinear order that was calculated. Couplings from small turns may not hold so far from the calculated order, so they suggest only that turning some spins would lower it. In one direction its order has next to no stiffness, since its layers or chains are hardly coupled or since couplings cancel, and a lone layer or chain of such spins never quite orders. So the Monte Carlo's figure is only an estimate: the temperature at which the order spreads across the finite sample that was simulated, or across one of its layers. Whether and where the real crystal orders would depend on its anisotropy and on quantum fluctuations, which are left out. The Curie–Weiss temperature is +131 K for these classical spins."]}, "run_times": {"this_property": ["r²SCAN single point (30 atoms, 18 k-points, spin-polarised, light settings): 6.1 min on 16 vCPUs (Intel Xeon).", "r²SCAN single point with exchange couplings (30 atoms, 24 k-points, spin-polarised): 19 min on 32 vCPUs (Intel Xeon).", "UppASD, classical Heisenberg Monte Carlo temperature scan with the model's ground state (6 spins and 216 couplings per cell, supercells of some thousands of spins): 1.8 min on 16 vCPUs (AMD EPYC).", "Together these used 12 vCPU-hours."]}}